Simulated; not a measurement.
{"fragment": "CH3CHOH", "formula": "C2H5O", "covered_by": "(EtCp)*, 4 in the cell, or 2.3 a nm²", "abbreviations": {"EtCp": "ethylcyclopentadienyl, C7H9"}, "face": "Mo(110)", "about": "Part of a network of reactions for the thermal atomic layer deposition of Mo on itself. The slab was cut from the crystal at rev-vdW-DF2's lattice (a = 3.149 Å), and is 6.7 Å thick, with its lowest 50% of atoms held. In rev-vdW-DF2's tests of this slab with Cl, CO and an adatom, a finer k-mesh than the energies' moved an energy of adsorption by up to 0.03 eV (1.5%), a wider cell (where the site was the same) by 0.02 eV (0.8%), and more held layers by 0.02 eV (0.9%), where the percentages are of those energies' mean size. ", "method": "Plane-wave PAW DFT in our DFT code. rev-vdW-DF2 made the structures and vibrations, from starts that learned potentials proposed, and r²SCAN+rVV10, optB88-vdW and RPBE are single points on those structures. optB88-vdW is close kin to rev-vdW-DF2, so their agreement shows little. RPBE has no dispersion, so it binds large fragments too weakly, to the slab and to each other. A star marks what is adsorbed. Energies are electronic, with no zero-point energy unless they say so. PET-MAD ran with D3 dispersion. The slab is Mo100, with its lowest 50 atoms held, in a cell of 1.75 nm² by 25 Å, with a dipole correction. Its k-mesh is 2×2 shifted for structures and 3×3 for energies, which are extrapolated from a Gaussian smearing of 0.2 eV. Each energy had a search for lower electronic states. rev-vdW-DF2's also tested for a magnet, and the other methods have spin only where it found one. In a bond or a structure the slab's atoms are marked (s) and the layer's (l), and z is from the slab's highest atom under the layer alone. Atoms count as bonded within 1.22 times the sum of their covalent radii plus 0.1 Å, and hollows of different stacking aren't told apart. Wavenumbers are with the slab held still, so by the reduced mass the stretch of a bond to one of its atoms is too low, by up to about half where that atom is much the lighter. The layer is held still too, so the stretch of a heavy atom's bond to one of its light atoms can be several times too low. The layer's copies are spectators, and whatever the equation names is added to them. Every structure has that same count, which stay whole on the slab but are arranged anew, and its energy is taken against the layer alone, as its own search arranged it, which needn't be the lowest way. What is added can squeeze the spectators into the rest of a small cell, which can cost more than on a wide face at this coverage. Only a metal atom that is added, bare or in a complex, may bond to spectators, and not if one of its ligands is their like. Any other bond to one counts as another species, and so as another step. Whether such a layer would form, or last at a process's temperature, isn't tested here.", "the_layer_alone_in_rev-vdW-DF2": {"copies_by_their_bonds": {"C to 1 Mo; C to 2 Mo (×4)": 3, "C to 1 Mo (×2); C to 2 Mo; C to 3 Mo (×2)": 1}}, "known_errors": ["Against 9 binding energies of H, O and small molecules on Ru, Rh and Ir, derived from measurements, the mean absolute error was 0.33 eV (29% of the mean size) in rev-vdW-DF2, 0.49 (43%) in r²SCAN+rVV10, 0.33 (29%) in optB88-vdW and 0.29 (25%) in RPBE. In rev-vdW-DF2, all of them were too strong. RPBE's error is mostly that of NH₃ and two alkanes, which it binds too weakly or not at all. In rev-vdW-DF2, 7 differences between them of over 0.2 eV (0.61 on average) were 25% off, and 100% had the right sign. So rev-vdW-DF2 missed our pass mark (0.2 eV and 25%, with differences under 50% off and 85% right in sign). Trends between faces are barely tested. No measured case had a halogen, a precursor or a large ligand, or was on Mo or a compound.", "That check is of clean faces. Among spectators only two values were checked, water's binding among O on Ru and CO's barrier to burning among O on Rh (with 0.44 of a layer, against the measured 0.5), and the mean absolute error was 0.18 eV (20% of the mean size) in rev-vdW-DF2, 0.33 (37%) in r²SCAN+rVV10, 0.18 (21%) in optB88-vdW and 0.27 (30%) in RPBE. These are too few for a pass.", "A lower arrangement may exist. A fragment that is no step's reactant has seldom had such a start.", "Of 161 random states and tops on covered faces, a search twice as long from another seed found one lower by over 0.1 eV for 29 (18%), by 1.12 eV at most, and only a higher one for 25. It found one for 1 of the 2 that had none.", "In 14 random cases with no spin in the narrower cells, VASP's r²SCAN+rVV10 gave the saddles' heights over their two ends within 0.008 eV of this program's on average (1.0% of their mean size), and 0.04 eV at worst."], "search": "The learned potential PET-MAD relaxed 73 starts, and then 48 changes to the lowest. Some were set aside, as a spectator broke up (6 starts); it broke up (1 start). Another learned potential relaxed the lowest again. DFT relaxed 4 of the proposed structures.", "reaction": "2 CH4(g) + H2O(g) → CH3CHOH* + 2.5 H2(g)", "its_energy_eV": {"covered": {"rev-vdW-DF2": 1.32, "r²SCAN+rVV10": 1.45, "optB88-vdW": 1.19, "RPBE": 2.61, "range": "1.42 eV, 86% of their mean size (0.26 eV without RPBE)", "signs": "agree"}, "clean": {"rev-vdW-DF2": 0.98, "r²SCAN+rVV10": 1.03, "optB88-vdW": 0.97, "RPBE": 2.14}}, "rise_from_the_clean_face_eV": {"rev-vdW-DF2": 0.34, "r²SCAN+rVV10": 0.41, "optB88-vdW": 0.22, "RPBE": 0.47, "range": "0.25 eV, 69% of their mean size (0.19 eV without RPBE)", "signs": "agree"}, "in_rev-vdW-DF2": {"bonded": "C to 2 Mo; H to 1 Mo; O to 1 Mo", "bonded_on_the_clean_face": "C to 2 Mo; H to 1 Mo; O to 1 Mo", "bonds_to_the_slab_Å": {"C5–Mo(s)": [2.27, 2.49], "H6–Mo(s)": [2.04], "O7–Mo(s)": [2.29]}, "own_bonds_Å": {"C1–H2": 1.1, "C1–H3": 1.11, "C1–H4": 1.1, "C1–C5": 1.53, "C5–H6": 1.15, "C5–O7": 1.5, "O7–H8": 0.98}, "bader_charge_e": -0.56, "bader_charges_e": {"C1": 0.02, "H2": -0.01, "H3": -0.02, "H4": 0.01, "C5": 0.02, "H6": -0.08, "O7": -1.05, "H8": 0.54}, "work_function_eV": {"the_layer_alone": 3.34, "with_it": 3.38}, "wavenumbers_cm-1": "124 149 178 212 264 290 363 433 458 720 948 962 1042 1093 1180 1330 1376 1414 1431 2373 2871 2959 2999 3514", "to_the_nearest_spectators_Å": ["H8–H(l) 2.09", "H2–H(l) 2.19", "H6–H(l) 2.20"], "structure_Å": "C1 0.00 0.00 3.06; H2 -0.20 1.07 3.19; H3 0.50 -0.37 3.97; H4 -0.97 -0.52 2.96; C5 0.85 -0.25 1.81; H6 1.03 -1.39 1.85; O7 2.21 0.33 2.08; H8 2.75 -0.32 2.58; Mo(s) 0.96 -1.78 -0.14; Mo(s) 0.04 0.71 -0.07; Mo(s) 2.79 0.72 -0.09; H(l) 4.80 -0.71 2.46; H(l) -2.21 1.52 2.45; H(l) 0.12 -3.00 3.05"}, "notes": ["Some of the clean face's values are from a cell of another width."], "run_times": ["a search for a fragment's layers with the learned potential PET-MAD (244 atoms): 8,285 s on 16 vCPUs (AMD EPYC).", "anneals by molecular dynamics, and relaxations with a learned potential, and not DFT (164 atoms): 132 s on one shared H100.", "relaxations with a learned potential, and not DFT, 2 runs (164 to 172 atoms): 2 s each on one shared H100.", "rev-vdW-DF2 relaxation of a slab in our DFT code, 8 runs (164 to 172 atoms): 325 to 925 s each on 16 vCPUs (AMD EPYC).", "a run of our DFT code that needed more memory, 2 runs (164 to 172 atoms): 263 to 347 s each on 16 vCPUs (AMD EPYC).", "rev-vdW-DF2 single point on a slab in our DFT code, with a search for lower electronic states, 2 runs (164 to 172 atoms): 283 to 299 s each on 32 vCPUs (AMD EPYC).", "a search for a fragment's poses with the learned potential PET-MAD (108 atoms): 820 s on 16 vCPUs (Intel Xeon).", "a search for a fragment's poses among spectators with the learned potential PET-MAD (172 atoms): 1,357 s on 16 vCPUs (Intel Xeon).", "rev-vdW-DF2 single point on a slab in our DFT code, with a search for lower electronic states, 2 runs (164 atoms): 218 to 1,869 s each on 16 vCPUs (Intel Xeon).", "r²SCAN+rVV10 single point on a slab in our DFT code, with a search for lower electronic states, 2 runs (164 to 172 atoms): 633 to 1,098 s each on 16 vCPUs (Intel Xeon).", "optB88-vdW single point on a slab in our DFT code, with a search for lower electronic states, 2 runs (164 to 172 atoms): 138 to 252 s each on 16 vCPUs (AMD EPYC, Intel Xeon).", "RPBE single point on a slab in our DFT code, with a search for lower electronic states, 2 runs (164 to 172 atoms): 94 to 348 s each on 16 vCPUs (AMD EPYC, Intel Xeon).", "rev-vdW-DF2 force constants of an adsorbate by finite differences in our DFT code, 2 runs (172 atoms): 892 to 2,344 s each on 16 vCPUs (AMD EPYC, Intel Xeon)."]}